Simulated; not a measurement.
{"material": "YAs on SiGe(001)", "family": "metallic compounds on silicon and germanium", "design": {"semiconductor": "SiGe", "face": "(001)", "contact": "YAs"}, "name": "YAs on SiGe(001)", "semiconductor": "SiGe", "semiconductor_face": "(001)", "contact": "YAs", "contact_structure": "rock salt", "contact_space_group": "Fm-3m", "spin": "none, so any magnetic order is left out", "terminating_element": null, "segregated_element": null, "method": "Periodic cells of alternating semiconductor and contact, each with two interfaces and its own orientation of the contact, which takes the strain. The learned potential PET-MAD chose each cell's endings and arrangement. Our DFT code then relaxed all but the semiconductor's middle in r²SCAN (PAW, 480 eV). A barrier joins r²SCAN's Fermi level to the bulk's HSE06 band edges through the electrostatic potential in that middle, with spin–orbit coupling in the valence edge. It and the interface energy are means of the cell's two interfaces. The interface energy is against the bulk semiconductor and the strained contact, whose strain energy is the learned potential's, at the chemical potentials given, and against the pure element for any added atoms. A relaxation has settled once its forces are under 0.12 eV/Å and the next step promises under 0.03 eV, or once they are under 0.35 eV/Å and two steps have gained under 0.03 eV.", "check_against_measurements": {"summary": "This method failed its comparison with measurements on such contacts. Against published barriers of 12 compound contacts on Si and Ge, half of them sputtered nitrides and most with one reading, it was 0.30 eV off (root mean square). The difference between two contacts was 0.36 eV off, which is worse than the 0.26 eV of predicting none, and had the right sign in only 7 of 18 pairs that differ by 0.2 eV or more. Three of the nitrides, including the worst miss, had an amorphous layer at the interface, which the calculation lacks, but it fails without them too. SiGe and interface energies are unchecked. So these values are this method's, and aren't known to be a real contact's.", "properties": {}}, "notes": ["arsenic's chemical potential is against its layers as r²SCAN relaxed them, which lie much further apart than in grey arsenic", "every interface is clean and at 0 K; the search lets the outer 3 to 4 Å of each crystal mix, which for a reactive metal can take up most or all of the contact, as that may be only 11 Å thick", "the search is short and can miss the lowest arrangement, and the barriers have no image lowering or band bending", "the k-mesh is shifted to leave out the zone's centre, so states at a band's very edge aren't sampled; a negative barrier means that the Fermi level lies in the band, and its size is rough", "VASP supplied the band edges' small steps from the k-mesh to the true extrema, and the spin–orbit shift", "SiGe is an ordered crystal, which stands for the alloy with equal parts"], "caution": "Some of these results are doubtful; see the notes after them.", "electron_barrier_eV": 0.46, "hole_barrier_eV": 0.58, "hse06_band_gap_eV": 1.03, "interface_energy_J_per_m2": 1.02, "values_are": "means over the cells", "cells_without_a_result": 0, "barrier_standard_error_eV": 0.2, "barrier_standard_error_is": "from these cells' scatter", "chemical_potentials_against_the_elements_eV": {"Si": 0.01, "Ge": 0.01, "Y": -1.83, "As": -1.83}, "cells": [{"contact_face": "(110)", "contact_strains_percent": [1.0, -4.8], "area_angstrom2": 92.2, "formula": "As22Ge61Si54Y27", "electron_barrier_eV": 0.59, "hole_barrier_eV": 0.45, "interface_energy_J_per_m2": 1.1, "rough_electron_barriers_at_the_semiconductors_upper_and_lower_faces_from_the_field_in_its_middle_eV": [0.49, 0.68], "k_mesh": [4, 2, 1], "largest_force_eV_per_angstrom": 0.038, "relaxation_settled": true, "thickest_mixed_layer_angstrom": 0.1, "contact_atoms": 49, "contact_atoms_over_3.6_angstrom_from_the_semiconductors": 32, "structure_from_the_learned_potential": {"lattice_angstrom": [[7.841, 0.0, 0.0], [0.0, 11.762, 0.0], [1.958, 2.696, 40.149]], "species": ["Y", "Y", "As", "As", "As", "As", "Y", "Y", "Y", "Y", "Y", "Ge", "Ge", "Ge", "Ge", "Ge", "Ge", "Si", "Si", "Si", "Si", "Si", "Si", "Ge", "Ge", "Ge", "Ge", "Ge", "Ge", "Si", "Si", "Si", "Si", "Si", "Si", "Ge", "Ge", "Ge", "Ge", "Ge", "Ge", "Si", "Si", "Si", "Si", "Si", "Si", "Ge", "Ge", "Ge", "Ge", "Ge", "Ge", "Si", "Si", "Si", "Si", "Si", "Si", "Ge", "Ge", "Ge", "Ge", "Ge", "Ge", "Si", "Si", "Si", "Si", "Si", "Si", "Ge", "Ge", "Ge", "Ge", "Ge", "Ge", "Si", "Si", "Si", "Si", "Si", "Si", "Ge", "Ge", "Ge", "Ge", "Ge", "Ge", "Si", "Si", "Si", "Si", "Si", "Si", "Ge", "Ge", "Ge", "Ge", "Ge", "Ge", "Si", "Si", "Si", "Si", "Si", "Si", "Ge", "Ge", "Ge", "Ge", "Ge", "Ge", "Si", "Si", "Si", "Si", "Si", "Si", "Ge", "Ge", "Ge", "Ge", "Ge", "Ge", "As", "As", "Ge", "Y", "Y", "Y", "Y", "As", "As", "Y", "Y", "Y", "Y", "As", "As", "Y", "As", "Y", "As", "Y", "As", "Y", "As", "Y", "As", "Y", "As", "Y", "As", "Y", "As", "Y", "As", "Y", "As", "Y", "As", "Y", "As"], "cartesian_positions_angstrom": [[1.961, 4.032, -16.405], [5.864, 4.033, -16.404], [1.947, 6.871, -16.246], [5.878, 6.87, -16.248], [5.867, 1.1, -16.284], [1.963, 1.1, -16.284], [1.945, 9.804, -16.092], [5.876, 9.803, -16.092], [7.833, 6.402, -14.219], [7.837, 1.467, -14.188], [3.916, 1.487, -14.156], [1.891, 3.844, -13.456], [5.953, 3.843, -13.454], [5.916, 8.587, -13.191], [1.932, 8.586, -13.198], [1.947, 11.169, -13.074], [5.896, 11.168, -13.074], [3.922, 3.959, -12.08], [7.843, 3.884, -11.963], [3.923, 8.02, -11.915], [7.848, 8.081, -11.731], [3.921, 11.603, -11.669], [7.842, 11.617, -11.654], [3.921, 5.93, -10.626], [3.924, 2.016, -10.54], [7.843, 5.909, -10.548], [7.845, 1.976, -10.45], [3.92, 9.724, -10.232], [7.842, 9.812, -10.124], [5.86, 5.897, -9.148], [1.982, 5.897, -9.147], [1.986, 1.972, -9.083], [5.861, 1.971, -9.084], [1.99, 9.796, -8.86], [5.851, 9.795, -8.861], [1.97, 3.945, -7.7], [5.875, 3.945, -7.701], [1.965, 7.777, -7.608], [5.876, 7.777, -7.609], [1.975, 0.055, -7.6], [5.869, 0.054, -7.601], [3.921, 0.021, -6.215], [3.922, 3.93, -6.275], [3.92, 7.817, -6.226], [0.0, 0.02, -6.233], [0.0, 3.929, -6.284], [-0.001, 7.816, -6.232], [3.921, 1.96, -4.852], [3.921, 5.881, -4.852], [3.921, 9.802, -4.852], [0.0, 1.96, -4.852], [0.0, 5.881, -4.852], [0.0, 9.802, -4.852], [5.881, 9.802, -3.465], [5.881, 1.96, -3.465], [5.881, 5.881, -3.465], [1.96, 9.802, -3.465], [1.96, 1.96, -3.465], [1.96, 5.881, -3.465], [5.881, 0.0, -2.079], [5.881, 3.921, -2.079], [5.881, 7.841, -2.079], [1.96, 0.0, -2.079], [1.96, 3.921, -2.079], [1.96, 7.841, -2.079], [0.0, 7.841, -0.693], [0.0, 0.0, -0.693], [0.0, 3.921, -0.693], [3.921, 7.841, -0.693], [3.921, 0.0, -0.693], [3.921, 3.921, -0.693], [0.0, 9.802, 0.693], [0.0, 1.96, 0.693], [0.0, 5.881, 0.693], [3.921, 9.802, 0.693], [3.921, 1.96, 0.693], [3.921, 5.881, 0.693], [1.96, 5.881, 2.079], [1.96, 9.802, 2.079], [1.96, 1.96, 2.079], [5.881, 5.881, 2.079], [5.881, 9.802, 2.079], [5.881, 1.96, 2.079], [1.96, 7.841, 3.465], [1.96, 0.0, 3.465], [1.96, 3.921, 3.465], [5.881, 7.841, 3.465], [5.881, 0.0, 3.465], [5.881, 3.921, 3.465], [3.921, 3.921, 4.852], [3.921, 7.841, 4.852], [3.921, 0.0, 4.852], [7.841, 3.921, 4.852], [7.841, 7.841, 4.852], [7.841, 0.0, 4.852], [3.913, 5.847, 6.257], [3.915, 9.806, 6.223], [3.911, 1.986, 6.253], [7.85, 5.847, 6.257], [7.845, 9.806, 6.223], [7.852, 1.986, 6.253], [5.879, 9.807, 7.583], [1.958, 9.826, 7.617], [5.881, 2.041, 7.625], [5.881, 5.765, 7.636], [1.96, 1.991, 7.679], [1.96, 5.83, 7.682], [5.879, 7.769, 8.861], [5.88, 0.063, 8.895], [1.957, 7.846, 8.97], [1.959, 0.018, 9.034], [1.962, 3.899, 9.195], [5.881, 3.888, 9.224], [3.967, 7.879, 10.264], [7.787, 7.879, 10.266], [7.776, 0.003, 10.33], [3.983, 0.008, 10.329], [0.032, 3.795, 10.714], [3.889, 3.794, 10.717], [4.376, 9.804, 11.566], [7.378, 9.802, 11.569], [3.99, 6.038, 11.838], [7.758, 6.038, 11.841], [7.591, 1.644, 12.107], [4.16, 1.641, 12.114], [1.954, 6.694, 13.233], [1.951, 0.846, 13.275], [5.872, 6.564, 13.386], [1.951, 3.728, 13.41], [1.95, 9.69, 13.486], [5.873, 3.68, 13.444], [5.872, 9.442, 13.863], [0.008, 3.734, 15.484], [3.896, 3.736, 15.484], [3.849, 0.854, 15.612], [0.05, 0.85, 15.614], [0.002, 6.629, 15.567], [3.897, 6.631, 15.57], [0.08, 9.652, 15.649], [3.82, 9.653, 15.65], [5.871, 9.639, 17.697], [1.95, 6.681, 17.607], [5.873, 3.728, 17.62], [1.951, 0.813, 17.691], [1.95, 9.626, 17.752], [5.871, 6.678, 17.603], [1.951, 3.742, 17.633], [5.871, 0.813, 17.646], [3.912, 6.683, 19.692], [7.83, 3.734, 19.709], [3.918, 0.809, 19.82], [7.809, 9.641, 19.765], [7.832, 6.683, 19.692], [3.914, 3.734, 19.709], [7.826, 0.809, 19.82], [3.932, 9.641, 19.765], [1.951, 3.751, 21.836], [5.871, 0.806, 22.005], [1.949, 9.63, 21.851], [5.871, 6.692, 21.753], [5.872, 3.747, 21.832], [1.95, 0.815, 21.995], [5.87, 9.634, 21.905], [1.95, 6.679, 21.755]]}, "structure_relaxed_in_r2scan": {"lattice_angstrom": [[7.841, 0.0, 0.0], [0.0, 11.762, 0.0], [1.954, 2.607, 40.262]], "species": ["Y", "Y", "As", "As", "As", "As", "Y", "Y", "Y", "Y", "Y", "Ge", "Ge", "Ge", "Ge", "Ge", "Ge", "Si", "Si", "Si", "Si", "Si", "Si", "Ge", "Ge", "Ge", "Ge", "Ge", "Ge", "Si", "Si", "Si", "Si", "Si", "Si", "Ge", "Ge", "Ge", "Ge", "Ge", "Ge", "Si", "Si", "Si", "Si", "Si", "Si", "Ge", "Ge", "Ge", "Ge", "Ge", "Ge", "Si", "Si", "Si", "Si", "Si", "Si", "Ge", "Ge", "Ge", "Ge", "Ge", "Ge", "Si", "Si", "Si", "Si", "Si", "Si", "Ge", "Ge", "Ge", "Ge", "Ge", "Ge", "Si", "Si", "Si", "Si", "Si", "Si", "Ge", "Ge", "Ge", "Ge", "Ge", "Ge", "Si", "Si", "Si", "Si", "Si", "Si", "Ge", "Ge", "Ge", "Ge", "Ge", "Ge", "Si", "Si", "Si", "Si", "Si", "Si", "Ge", "Ge", "Ge", "Ge", "Ge", "Ge", "Si", "Si", "Si", "Si", "Si", "Si", "Ge", "Ge", "Ge", "Ge", "Ge", "Ge", "As", "As", "Ge", "Y", "Y", "Y", "Y", "As", "As", "Y", "Y", "Y", "Y", "As", "As", "Y", "As", "Y", "As", "Y", "As", "Y", "As", "Y", "As", "Y", "As", "Y", "As", "Y", "As", "Y", "As", "Y", "As", "Y", "As", "Y", "As"], "cartesian_positions_angstrom": [[1.966, 4.014, -16.463], [5.865, 4.014, -16.463], [1.954, 6.834, -16.256], [5.876, 6.834, -16.256], [5.871, 1.098, -16.272], [1.96, 1.098, -16.272], [1.936, 9.789, -16.095], [5.895, 9.789, -16.095], [7.836, 6.461, -14.27], [7.837, 1.449, -14.206], [3.916, 1.456, -14.16], [1.874, 3.832, -13.465], [5.963, 3.832, -13.465], [5.94, 8.587, -13.173], [1.896, 8.587, -13.174], [1.944, 11.13, -13.06], [5.892, 11.131, -13.06], [3.918, 3.965, -12.073], [7.839, 3.863, -11.943], [3.918, 8.014, -11.923], [7.839, 8.056, -11.693], [3.918, 11.601, -11.647], [7.839, 11.608, -11.631], [3.919, 5.934, -10.621], [3.919, 2.013, -10.543], [7.84, 5.892, -10.533], [7.84, 1.964, -10.441], [3.919, 9.714, -10.237], [7.839, 9.805, -10.119], [5.858, 5.891, -9.141], [1.98, 5.891, -9.141], [1.982, 1.963, -9.081], [5.856, 1.963, -9.081], [1.99, 9.791, -8.858], [5.848, 9.791, -8.858], [1.97, 3.939, -7.697], [5.87, 3.939, -7.697], [1.964, 7.773, -7.608], [5.875, 7.773, -7.608], [1.979, 0.05, -7.602], [5.86, 0.05, -7.602], [3.92, 0.019, -6.212], [3.92, 3.928, -6.27], [3.92, 7.816, -6.226], [-0.001, 0.019, -6.237], [-0.001, 3.928, -6.283], [-0.001, 7.816, -6.232], [3.921, 1.96, -4.852], [3.921, 5.881, -4.852], [3.921, 9.802, -4.852], [0.0, 1.96, -4.852], [0.0, 5.881, -4.852], [0.0, 9.802, -4.852], [5.881, 9.802, -3.465], [5.881, 1.96, -3.465], [5.881, 5.881, -3.465], [1.96, 9.802, -3.465], [1.96, 1.96, -3.465], [1.96, 5.881, -3.465], [5.881, 0.0, -2.079], [5.881, 3.921, -2.079], [5.881, 7.841, -2.079], [1.96, 0.0, -2.079], [1.96, 3.921, -2.079], [1.96, 7.841, -2.079], [0.0, 7.841, -0.693], [0.0, 0.0, -0.693], [0.0, 3.921, -0.693], [3.921, 7.841, -0.693], [3.921, 0.0, -0.693], [3.921, 3.921, -0.693], [0.0, 9.802, 0.693], [0.0, 1.96, 0.693], [0.0, 5.881, 0.693], [3.921, 9.802, 0.693], [3.921, 1.96, 0.693], [3.921, 5.881, 0.693], [1.96, 5.881, 2.079], [1.96, 9.802, 2.079], [1.96, 1.96, 2.079], [5.881, 5.881, 2.079], [5.881, 9.802, 2.079], [5.881, 1.96, 2.079], [1.96, 7.841, 3.465], [1.96, 0.0, 3.465], [1.96, 3.921, 3.465], [5.881, 7.841, 3.465], [5.881, 0.0, 3.465], [5.881, 3.921, 3.465], [3.921, 3.921, 4.852], [3.921, 7.841, 4.852], [3.921, 0.0, 4.852], [7.841, 3.921, 4.852], [7.841, 7.841, 4.852], [7.841, 0.0, 4.852], [3.887, 5.872, 6.225], [3.904, 9.813, 6.233], [3.898, 1.985, 6.246], [7.869, 5.872, 6.225], [7.852, 9.813, 6.233], [7.858, 1.985, 6.246], [5.878, 9.842, 7.579], [1.957, 9.884, 7.649], [5.878, 2.059, 7.588], [5.878, 5.872, 7.528], [1.957, 2.013, 7.686], [1.957, 5.895, 7.67], [5.875, 7.816, 8.862], [5.875, 0.087, 8.884], [1.954, 7.902, 8.988], [1.954, 0.074, 9.102], [1.954, 3.965, 9.142], [5.875, 4.015, 9.031], [3.97, 7.941, 10.289], [7.78, 7.941, 10.29], [7.733, 0.098, 10.376], [4.016, 0.099, 10.374], [-0.061, 3.896, 10.536], [3.969, 3.896, 10.536], [4.422, 9.874, 11.602], [7.322, 9.873, 11.603], [3.985, 6.047, 11.796], [7.76, 6.046, 11.797], [7.319, 1.901, 11.923], [4.426, 1.901, 11.922], [1.951, 6.464, 13.246], [1.949, 0.558, 13.625], [5.872, 6.539, 13.38], [1.949, 3.329, 13.536], [1.95, 9.594, 13.594], [5.87, 3.634, 13.644], [5.871, 9.402, 13.94], [0.018, 3.574, 15.616], [3.881, 3.574, 15.616], [3.842, 0.652, 15.764], [0.055, 0.652, 15.764], [-0.001, 6.487, 15.654], [3.899, 6.487, 15.654], [0.064, 9.455, 15.748], [3.836, 9.455, 15.748], [5.869, 9.51, 17.814], [1.949, 6.538, 17.685], [5.869, 3.586, 17.755], [1.949, 0.678, 17.83], [1.949, 9.491, 17.864], [5.869, 6.54, 17.675], [1.949, 3.608, 17.785], [5.869, 0.666, 17.787], [3.912, 6.562, 19.77], [7.822, 3.618, 19.832], [3.918, 0.693, 19.935], [7.815, 9.516, 19.869], [7.827, 6.562, 19.77], [3.917, 3.618, 19.832], [7.82, 0.693, 19.935], [3.923, 9.516, 19.87], [1.949, 3.639, 21.952], [5.869, 0.696, 22.127], [1.948, 9.521, 21.948], [5.869, 6.584, 21.835], [5.869, 3.64, 21.958], [1.948, 0.702, 22.098], [5.869, 9.532, 21.98], [1.948, 6.571, 21.843]]}}, {"contact_face": "(100)", "contact_strains_percent": [-4.8, -4.8], "area_angstrom2": 61.5, "formula": "As16Ge36Si32Y22", "electron_barrier_eV": 0.07, "hole_barrier_eV": 0.96, "interface_energy_J_per_m2": 0.84, "rough_electron_barriers_at_the_semiconductors_upper_and_lower_faces_from_the_field_in_its_middle_eV": [-0.05, 0.19], "k_mesh": [4, 4, 1], "largest_force_eV_per_angstrom": 0.11, "relaxation_settled": true, "thickest_mixed_layer_angstrom": 0.0, "contact_atoms": 38, "contact_atoms_over_3.6_angstrom_from_the_semiconductors": 24, "structure_from_the_learned_potential": {"lattice_angstrom": [[7.841, 0.0, 0.0], [0.0, 7.841, 0.0], [1.954, 1.939, 37.701]], "species": ["Y", "Y", "As", "As", "As", "As", "Y", "Y", "As", "As", "Y", "Y", "Y", "Y", "As", "As", "Ge", "Ge", "Ge", "Ge", "Y", "Y", "Si", "Si", "Si", "Si", "Ge", "Ge", "Ge", "Ge", "Si", "Si", "Si", "Si", "Ge", "Ge", "Ge", "Ge", "Si", "Si", "Si", "Si", "Ge", "Ge", "Ge", "Ge", "Si", "Si", "Si", "Si", "Ge", "Ge", "Ge", "Ge", "Si", "Si", "Si", "Si", "Ge", "Ge", "Ge", "Ge", "Si", "Si", "Si", "Si", "Ge", "Ge", "Ge", "Ge", "Si", "Si", "Si", "Si", "Ge", "Ge", "Ge", "Ge", "Si", "Si", "Si", "Si", "Ge", "Ge", "Ge", "Ge", "Y", "Y", "Y", "Y", "Y", "Y", "Y", "Y", "As", "As", "As", "As", "Y", "Y", "Y", "Y", "As", "As", "As", "As"], "cartesian_positions_angstrom": [[1.963, 3.929, -16.523], [5.883, 3.929, -16.521], [3.923, 5.867, -16.404], [7.844, 5.867, -16.404], [7.843, 1.992, -16.404], [3.922, 1.992, -16.404], [5.884, 7.85, -16.419], [1.964, 7.85, -16.42], [1.968, 7.848, -13.523], [5.889, 7.848, -13.523], [3.929, 5.908, -13.481], [3.93, 1.948, -13.482], [0.009, 1.948, -13.482], [7.85, 5.907, -13.481], [5.887, 3.928, -12.722], [1.967, 3.928, -12.719], [3.923, 6.65, -10.516], [7.843, 6.65, -10.516], [3.926, 1.205, -10.514], [7.846, 1.205, -10.514], [3.922, 3.927, -10.442], [7.843, 3.927, -10.442], [1.965, 1.832, -9.104], [1.961, 6.014, -9.105], [5.886, 1.832, -9.104], [5.882, 6.014, -9.105], [1.963, 3.924, -7.723], [5.884, 3.924, -7.724], [5.882, 7.843, -7.538], [1.961, 7.842, -7.537], [3.924, 3.922, -6.289], [3.921, 0.002, -6.204], [-0.001, 3.922, -6.289], [0.0, 0.002, -6.204], [3.921, 5.881, -4.852], [3.921, 1.96, -4.852], [0.0, 5.881, -4.852], [0.0, 1.96, -4.852], [5.881, 1.96, -3.465], [5.881, 5.881, -3.465], [1.96, 1.96, -3.465], [1.96, 5.881, -3.465], [5.881, 3.921, -2.079], [5.881, 0.0, -2.079], [1.96, 3.921, -2.079], [1.96, 0.0, -2.079], [0.0, 0.0, -0.693], [0.0, 3.921, -0.693], [3.921, 0.0, -0.693], [3.921, 3.921, -0.693], [0.0, 1.96, 0.693], [0.0, 5.881, 0.693], [3.921, 1.96, 0.693], [3.921, 5.881, 0.693], [1.96, 5.881, 2.079], [1.96, 1.96, 2.079], [5.881, 5.881, 2.079], [5.881, 1.96, 2.079], [1.96, 0.0, 3.465], [1.96, 3.921, 3.465], [5.881, 0.0, 3.465], [5.881, 3.921, 3.465], [3.921, 3.921, 4.852], [3.921, 0.0, 4.852], [7.841, 3.921, 4.852], [7.841, 0.0, 4.852], [3.92, 5.88, 6.242], [3.92, 1.959, 6.242], [7.84, 5.88, 6.241], [7.84, 1.959, 6.24], [5.88, 1.955, 7.632], [1.958, 5.875, 7.632], [5.88, 5.875, 7.633], [1.958, 1.955, 7.632], [5.878, 7.835, 9.012], [1.958, 7.835, 9.011], [5.878, 3.914, 9.012], [1.958, 3.914, 9.011], [7.838, 7.829, 10.404], [3.918, 3.908, 10.404], [7.838, 3.908, 10.404], [3.918, 7.829, 10.404], [7.831, 5.87, 11.959], [3.911, 1.949, 11.959], [7.831, 1.949, 11.959], [3.911, 5.869, 11.959], [1.952, 3.91, 12.585], [1.952, 7.831, 12.585], [5.872, 7.831, 12.585], [5.872, 3.91, 12.585], [7.833, 1.952, 15.395], [7.833, 5.873, 15.386], [3.913, 5.873, 15.385], [3.913, 1.952, 15.395], [1.952, 3.913, 15.396], [5.872, 7.834, 15.396], [1.952, 7.834, 15.396], [5.872, 3.913, 15.396], [1.955, 3.904, 18.336], [1.955, 7.835, 18.337], [5.876, 3.904, 18.336], [5.876, 7.835, 18.337], [7.835, 5.871, 18.294], [7.835, 1.95, 18.313], [3.914, 5.871, 18.293], [3.914, 1.95, 18.313]]}, "structure_relaxed_in_r2scan": {"lattice_angstrom": [[7.841, 0.0, 0.0], [0.0, 7.841, 0.0], [1.952, 1.942, 37.723]], "species": ["Y", "Y", "As", "As", "As", "As", "Y", "Y", "As", "As", "Y", "Y", "Y", "Y", "As", "As", "Ge", "Ge", "Ge", "Ge", "Y", "Y", "Si", "Si", "Si", "Si", "Ge", "Ge", "Ge", "Ge", "Si", "Si", "Si", "Si", "Ge", "Ge", "Ge", "Ge", "Si", "Si", "Si", "Si", "Ge", "Ge", "Ge", "Ge", "Si", "Si", "Si", "Si", "Ge", "Ge", "Ge", "Ge", "Si", "Si", "Si", "Si", "Ge", "Ge", "Ge", "Ge", "Si", "Si", "Si", "Si", "Ge", "Ge", "Ge", "Ge", "Si", "Si", "Si", "Si", "Ge", "Ge", "Ge", "Ge", "Si", "Si", "Si", "Si", "Ge", "Ge", "Ge", "Ge", "Y", "Y", "Y", "Y", "Y", "Y", "Y", "Y", "As", "As", "As", "As", "Y", "Y", "Y", "Y", "As", "As", "As", "As"], "cartesian_positions_angstrom": [[1.964, 3.928, -16.551], [5.885, 3.928, -16.551], [3.924, 5.867, -16.396], [7.845, 5.867, -16.396], [7.845, 1.988, -16.396], [3.924, 1.988, -16.396], [5.884, 7.848, -16.434], [1.964, 7.848, -16.434], [1.965, 7.847, -13.46], [5.885, 7.847, -13.46], [3.925, 5.902, -13.525], [3.924, 1.95, -13.525], [0.004, 1.95, -13.525], [7.846, 5.902, -13.525], [5.885, 3.926, -12.759], [1.964, 3.926, -12.758], [3.923, 6.646, -10.523], [7.843, 6.646, -10.523], [3.923, 1.204, -10.522], [7.844, 1.204, -10.522], [3.925, 3.925, -10.501], [7.845, 3.925, -10.501], [1.963, 1.834, -9.112], [1.962, 6.012, -9.114], [5.883, 1.835, -9.112], [5.883, 6.012, -9.114], [1.962, 3.923, -7.734], [5.883, 3.923, -7.734], [5.882, 7.843, -7.555], [1.962, 7.843, -7.555], [3.922, 3.921, -6.284], [3.922, 0.0, -6.206], [0.001, 3.921, -6.284], [0.001, 0.0, -6.206], [3.921, 5.881, -4.852], [3.921, 1.96, -4.852], [0.0, 5.881, -4.852], [0.0, 1.96, -4.852], [5.881, 1.96, -3.465], [5.881, 5.881, -3.465], [1.96, 1.96, -3.465], [1.96, 5.881, -3.465], [5.881, 3.921, -2.079], [5.881, 0.0, -2.079], [1.96, 3.921, -2.079], [1.96, 0.0, -2.079], [0.0, 0.0, -0.693], [0.0, 3.921, -0.693], [3.921, 0.0, -0.693], [3.921, 3.921, -0.693], [0.0, 1.96, 0.693], [0.0, 5.881, 0.693], [3.921, 1.96, 0.693], [3.921, 5.881, 0.693], [1.96, 5.881, 2.079], [1.96, 1.96, 2.079], [5.881, 5.881, 2.079], [5.881, 1.96, 2.079], [1.96, 0.0, 3.465], [1.96, 3.921, 3.465], [5.881, 0.0, 3.465], [5.881, 3.921, 3.465], [3.921, 3.921, 4.852], [3.921, 0.0, 4.852], [7.841, 3.921, 4.852], [7.841, 0.0, 4.852], [3.921, 5.88, 6.242], [3.92, 1.96, 6.242], [7.841, 5.88, 6.241], [7.841, 1.96, 6.242], [5.881, 1.956, 7.631], [1.959, 5.877, 7.631], [5.881, 5.877, 7.631], [1.959, 1.956, 7.631], [5.88, 7.836, 9.013], [1.96, 7.836, 9.013], [5.88, 3.917, 9.013], [1.96, 3.917, 9.013], [7.84, 7.834, 10.408], [3.919, 3.914, 10.409], [7.84, 3.914, 10.408], [3.919, 7.834, 10.409], [7.836, 5.873, 12.022], [3.916, 1.953, 12.019], [7.836, 1.953, 12.018], [3.916, 5.873, 12.024], [1.956, 3.911, 12.646], [1.956, 7.835, 12.647], [5.876, 7.835, 12.647], [5.876, 3.911, 12.646], [7.837, 1.951, 15.436], [7.837, 5.871, 15.418], [3.916, 5.871, 15.417], [3.916, 1.951, 15.435], [1.956, 3.91, 15.411], [5.877, 7.832, 15.411], [1.956, 7.832, 15.411], [5.877, 3.91, 15.411], [1.956, 3.905, 18.341], [1.957, 7.835, 18.341], [5.877, 3.905, 18.341], [5.877, 7.835, 18.341], [7.837, 5.87, 18.315], [7.838, 1.949, 18.35], [3.917, 5.87, 18.315], [3.917, 1.949, 18.349]]}}, {"contact_face": "(110)", "contact_strains_percent": [1.0, -4.8], "area_angstrom2": 92.2, "formula": "As24Ge54Si48Y30", "electron_barrier_eV": 0.72, "hole_barrier_eV": 0.32, "interface_energy_J_per_m2": 1.12, "rough_electron_barriers_at_the_semiconductors_upper_and_lower_faces_from_the_field_in_its_middle_eV": [0.79, 0.65], "k_mesh": [6, 2, 1], "largest_force_eV_per_angstrom": 0.059, "relaxation_settled": true, "thickest_mixed_layer_angstrom": 0.3, "contact_atoms": 54, "contact_atoms_over_3.6_angstrom_from_the_semiconductors": 37, "structure_from_the_learned_potential": {"lattice_angstrom": [[3.921, 3.921, 0.0], [-11.762, 11.762, 0.0], [0.17, -2.046, 38.162]], "species": ["As", "Y", "As", "Y", "As", "Y", "As", "Y", "Y", "As", "As", "Y", "Y", "Y", "As", "As", "Ge", "Y", "Y", "Ge", "Ge", "Ge", "Ge", "Ge", "Si", "Si", "Si", "Si", "Si", "Si", "Ge", "Ge", "Ge", "Ge", "Ge", "Ge", "Si", "Si", "Si", "Si", "Si", "Si", "Ge", "Ge", "Ge", "Ge", "Ge", "Ge", "Si", "Si", "Si", "Si", "Si", "Si", "Ge", "Ge", "Ge", "Ge", "Ge", "Ge", "Si", "Si", "Si", "Si", "Si", "Si", "Ge", "Ge", "Ge", "Ge", "Ge", "Ge", "Si", "Si", "Si", "Si", "Si", "Si", "Ge", "Ge", "Ge", "Ge", "Ge", "Ge", "Si", "Si", "Si", "Si", "Si", "Si", "Ge", "Ge", "Ge", "Ge", "Ge", "Ge", "Si", "Si", "Si", "Si", "Si", "Si", "Ge", "Ge", "Ge", "Ge", "Ge", "Ge", "Si", "Si", "Si", "Si", "Si", "Si", "Ge", "Ge", "Ge", "Ge", "Ge", "Y", "Y", "Ge", "Y", "Y", "As", "Y", "As", "Y", "Y", "As", "As", "Y", "Y", "As", "Y", "As", "Y", "As", "Y", "As", "Y", "As", "Y", "As", "Y", "As", "Y", "As", "Y", "As", "Y", "As", "Y", "As", "Y", "As"], "cartesian_positions_angstrom": [[-5.716, 6.914, -15.089], [-3.728, 8.844, -15.096], [-2.736, 3.899, -15.0], [-6.604, 11.853, -14.95], [-8.62, 9.945, -14.899], [-0.807, 5.887, -14.935], [0.232, 1.047, -14.808], [2.143, 3.062, -14.766], [-4.277, 5.382, -13.13], [-2.336, 7.373, -13.089], [-5.112, 10.281, -13.022], [-7.103, 8.35, -13.019], [-1.381, 2.483, -12.844], [-10.002, 11.419, -12.766], [0.538, 4.48, -12.692], [-8.024, 13.367, -12.604], [-5.714, 6.79, -11.022], [-6.28, 11.749, -10.953], [-3.686, 8.697, -11.043], [0.219, 6.425, -10.696], [0.124, 1.314, -10.569], [-8.043, 9.629, -10.508], [-7.917, 14.407, -10.235], [-3.808, 5.319, -10.199], [-1.724, 5.933, -9.208], [-1.836, 1.915, -9.193], [-5.899, 9.628, -9.146], [1.877, 1.954, -9.056], [-9.807, 9.876, -8.941], [-5.699, 5.897, -8.824], [-1.831, 3.919, -7.774], [1.879, 3.942, -7.677], [-5.944, 11.682, -7.682], [-1.979, 7.763, -7.631], [-9.765, 11.825, -7.564], [-5.897, 7.87, -7.522], [-7.906, 7.836, -6.248], [-7.823, 11.76, -6.21], [0.072, 7.844, -6.32], [-3.911, 7.842, -6.203], [-0.045, 0.005, -6.274], [-0.008, 3.928, -6.233], [-7.841, 9.802, -4.852], [-7.841, 13.722, -4.852], [-3.921, 5.881, -4.852], [-3.921, 9.802, -4.852], [0.0, 1.96, -4.852], [0.0, 5.881, -4.852], [-5.881, 5.881, -3.465], [-5.881, 9.802, -3.465], [1.96, 5.881, -3.465], [-1.96, 5.881, -3.465], [-9.802, 9.802, -3.465], [1.96, 1.96, -3.465], [-5.881, 7.841, -2.079], [-5.881, 11.762, -2.079], [-1.96, 3.921, -2.079], [-1.96, 7.841, -2.079], [-9.802, 11.762, -2.079], [1.96, 3.921, -2.079], [0.0, 7.841, -0.693], [-3.921, 7.841, -0.693], [0.0, 0.0, -0.693], [0.0, 3.921, -0.693], [-3.921, 11.762, -0.693], [-7.841, 11.762, -0.693], [-3.921, 5.881, 0.693], [-3.921, 9.802, 0.693], [0.0, 1.96, 0.693], [0.0, 5.881, 0.693], [-7.841, 9.802, 0.693], [-7.841, 13.722, 0.693], [1.96, 5.881, 2.079], [-1.96, 5.881, 2.079], [-9.802, 9.802, 2.079], [1.96, 1.96, 2.079], [-5.881, 5.881, 2.079], [-5.881, 9.802, 2.079], [-1.96, 3.921, 3.465], [-1.96, 7.841, 3.465], [-9.802, 11.762, 3.465], [1.96, 3.921, 3.465], [-5.881, 7.841, 3.465], [-5.881, 11.762, 3.465], [0.0, 0.0, 4.852], [0.0, 3.921, 4.852], [-3.921, 11.762, 4.852], [-7.841, 11.762, 4.852], [0.0, 7.841, 4.852], [-3.921, 7.841, 4.852], [0.024, 1.959, 6.194], [0.018, 5.873, 6.277], [-7.799, 9.812, 6.241], [-7.845, 13.729, 6.29], [-3.979, 5.872, 6.199], [-3.942, 9.802, 6.264], [-2.047, 5.852, 7.563], [-1.976, 9.754, 7.641], [-9.737, 9.847, 7.632], [-1.856, 1.927, 7.638], [1.895, 1.966, 7.668], [-5.881, 9.847, 7.707], [-1.942, 3.919, 8.96], [-5.914, 7.805, 8.993], [-1.976, 7.757, 9.015], [-9.835, 11.779, 9.08], [2.014, 3.913, 9.093], [-5.87, 11.87, 9.114], [0.027, 7.169, 10.237], [-0.0, 4.641, 10.28], [-7.894, 12.528, 10.371], [-3.976, 7.655, 10.428], [-7.79, 14.994, 10.5], [-7.8, 7.826, 10.524], [-4.195, 5.559, 11.534], [-6.645, 9.714, 11.572], [-0.394, 3.42, 12.307], [-8.087, 11.477, 12.624], [-4.877, 8.21, 12.671], [-5.9, 13.204, 12.728], [2.573, 4.463, 12.786], [-2.064, 5.388, 12.884], [-2.982, 10.203, 12.884], [-0.012, 7.238, 13.176], [-7.536, 14.746, 14.699], [-6.448, 9.784, 14.82], [-4.515, 11.762, 14.836], [-3.549, 6.796, 14.999], [-9.381, 12.67, 14.981], [-1.606, 8.768, 15.045], [1.405, 5.78, 15.103], [-0.69, 3.954, 15.132], [-5.996, 13.214, 16.929], [-5.06, 8.346, 16.969], [2.87, 4.327, 17.02], [-7.948, 11.246, 16.93], [-0.132, 7.32, 17.083], [0.896, 2.378, 17.002], [-3.082, 10.29, 16.98], [-2.104, 5.372, 17.113], [-9.41, 12.701, 19.111], [-4.571, 11.791, 19.042], [-0.582, 3.846, 19.113], [-7.43, 14.642, 19.078], [-3.586, 6.86, 19.069], [1.39, 5.795, 19.091], [-6.513, 9.812, 19.053], [-1.625, 8.82, 19.071], [2.851, 4.342, 21.165], [-7.966, 11.284, 21.23], [-0.122, 7.29, 21.083], [0.9, 2.372, 21.185], [-3.091, 10.308, 21.094], [-2.077, 5.325, 21.074], [-6.0, 13.237, 21.192], [-5.066, 8.362, 21.099]]}, "structure_relaxed_in_r2scan": {"lattice_angstrom": [[3.921, 3.921, 0.0], [-11.762, 11.762, 0.0], [0.129, -1.852, 38.115]], "species": ["As", "Y", "As", "Y", "As", "Y", "As", "Y", "Y", "As", "As", "Y", "Y", "Y", "As", "As", "Ge", "Y", "Y", "Ge", "Ge", "Ge", "Ge", "Ge", "Si", "Si", "Si", "Si", "Si", "Si", "Ge", "Ge", "Ge", "Ge", "Ge", "Ge", "Si", "Si", "Si", "Si", "Si", "Si", "Ge", "Ge", "Ge", "Ge", "Ge", "Ge", "Si", "Si", "Si", "Si", "Si", "Si", "Ge", "Ge", "Ge", "Ge", "Ge", "Ge", "Si", "Si", "Si", "Si", "Si", "Si", "Ge", "Ge", "Ge", "Ge", "Ge", "Ge", "Si", "Si", "Si", "Si", "Si", "Si", "Ge", "Ge", "Ge", "Ge", "Ge", "Ge", "Si", "Si", "Si", "Si", "Si", "Si", "Ge", "Ge", "Ge", "Ge", "Ge", "Ge", "Si", "Si", "Si", "Si", "Si", "Si", "Ge", "Ge", "Ge", "Ge", "Ge", "Ge", "Si", "Si", "Si", "Si", "Si", "Si", "Ge", "Ge", "Ge", "Ge", "Ge", "Y", "Y", "Ge", "Y", "Y", "As", "Y", "As", "Y", "Y", "As", "As", "Y", "Y", "As", "Y", "As", "Y", "As", "Y", "As", "Y", "As", "Y", "As", "Y", "As", "Y", "As", "Y", "As", "Y", "As", "Y", "As", "Y", "As"], "cartesian_positions_angstrom": [[-5.647, 6.745, -15.018], [-3.66, 8.677, -15.014], [-2.715, 3.726, -14.981], [-6.54, 11.718, -14.895], [-8.546, 9.804, -14.843], [-0.754, 5.679, -14.906], [0.303, 0.877, -14.803], [2.197, 2.902, -14.79], [-4.23, 5.164, -13.04], [-2.285, 7.148, -13.0], [-5.045, 10.156, -12.938], [-7.028, 8.225, -12.973], [-1.348, 2.306, -12.845], [-9.91, 11.332, -12.656], [0.642, 4.231, -12.77], [-7.931, 13.292, -12.59], [-5.676, 6.657, -10.976], [-6.195, 11.681, -10.89], [-3.595, 8.511, -10.904], [0.231, 6.605, -10.714], [0.106, 1.199, -10.523], [-8.06, 9.675, -10.517], [-7.938, 14.324, -10.197], [-3.748, 5.263, -10.034], [-1.624, 5.964, -9.189], [-1.876, 1.941, -9.182], [-5.902, 9.557, -9.138], [1.84, 1.91, -9.028], [-9.826, 9.841, -8.915], [-5.634, 5.904, -8.735], [-1.8, 3.925, -7.752], [1.877, 3.947, -7.684], [-5.943, 11.635, -7.69], [-1.981, 7.744, -7.613], [-9.784, 11.798, -7.544], [-5.917, 7.864, -7.472], [-7.922, 7.831, -6.227], [-7.824, 11.754, -6.213], [0.076, 7.853, -6.312], [-3.915, 7.844, -6.193], [-0.055, 0.002, -6.268], [0.011, 3.927, -6.211], [-7.841, 9.802, -4.852], [-7.841, 13.722, -4.852], [-3.921, 5.881, -4.852], [-3.921, 9.802, -4.852], [0.0, 1.96, -4.852], [0.0, 5.881, -4.852], [-5.881, 5.881, -3.465], [-5.881, 9.802, -3.465], [1.96, 5.881, -3.465], [-1.96, 5.881, -3.465], [-9.802, 9.802, -3.465], [1.96, 1.96, -3.465], [-5.881, 7.841, -2.079], [-5.881, 11.762, -2.079], [-1.96, 3.921, -2.079], [-1.96, 7.841, -2.079], [-9.802, 11.762, -2.079], [1.96, 3.921, -2.079], [0.0, 7.841, -0.693], [-3.921, 7.841, -0.693], [0.0, 0.0, -0.693], [0.0, 3.921, -0.693], [-3.921, 11.762, -0.693], [-7.841, 11.762, -0.693], [-3.921, 5.881, 0.693], [-3.921, 9.802, 0.693], [0.0, 1.96, 0.693], [0.0, 5.881, 0.693], [-7.841, 9.802, 0.693], [-7.841, 13.722, 0.693], [1.96, 5.881, 2.079], [-1.96, 5.881, 2.079], [-9.802, 9.802, 2.079], [1.96, 1.96, 2.079], [-5.881, 5.881, 2.079], [-5.881, 9.802, 2.079], [-1.96, 3.921, 3.465], [-1.96, 7.841, 3.465], [-9.802, 11.762, 3.465], [1.96, 3.921, 3.465], [-5.881, 7.841, 3.465], [-5.881, 11.762, 3.465], [0.0, 0.0, 4.852], [0.0, 3.921, 4.852], [-3.921, 11.762, 4.852], [-7.841, 11.762, 4.852], [0.0, 7.841, 4.852], [-3.921, 7.841, 4.852], [0.024, 1.959, 6.176], [0.018, 5.879, 6.279], [-7.815, 9.804, 6.225], [-7.842, 13.726, 6.29], [-3.972, 5.876, 6.187], [-3.939, 9.804, 6.259], [-2.048, 5.879, 7.551], [-1.96, 9.788, 7.621], [-9.741, 9.818, 7.632], [-1.844, 1.944, 7.613], [1.887, 1.954, 7.642], [-5.899, 9.829, 7.664], [-1.937, 3.939, 8.935], [-5.927, 7.832, 8.992], [-1.955, 7.799, 8.99], [-9.858, 11.757, 9.058], [2.012, 3.911, 9.047], [-5.897, 11.809, 9.086], [0.044, 7.164, 10.192], [0.01, 4.649, 10.232], [-7.902, 12.503, 10.315], [-3.956, 7.705, 10.395], [-7.814, 14.96, 10.449], [-7.851, 7.669, 10.476], [-4.115, 5.602, 11.512], [-6.673, 9.647, 11.434], [-0.433, 3.372, 12.233], [-8.02, 11.458, 12.578], [-4.835, 8.283, 12.663], [-5.944, 13.303, 12.61], [2.554, 4.461, 12.744], [-2.006, 5.352, 12.91], [-2.903, 10.239, 12.818], [-0.032, 7.264, 13.121], [-7.508, 14.768, 14.698], [-6.405, 9.846, 14.761], [-4.473, 11.832, 14.748], [-3.52, 6.814, 14.98], [-9.381, 12.719, 14.888], [-1.574, 8.784, 14.995], [1.389, 5.802, 15.05], [-0.675, 3.943, 15.116], [-5.961, 13.248, 16.875], [-5.023, 8.385, 16.924], [2.878, 4.359, 16.984], [-7.926, 11.289, 16.863], [-0.122, 7.351, 17.066], [0.919, 2.395, 16.954], [-3.053, 10.338, 16.932], [-2.087, 5.398, 17.086], [-9.377, 12.718, 19.059], [-4.535, 11.821, 19.012], [-0.572, 3.88, 19.09], [-7.405, 14.666, 19.032], [-3.568, 6.896, 19.058], [1.401, 5.829, 19.064], [-6.479, 9.846, 19.022], [-1.613, 8.864, 19.056], [2.87, 4.362, 21.135], [-7.927, 11.306, 21.184], [-0.11, 7.322, 21.074], [0.915, 2.396, 21.122], [-3.065, 10.345, 21.091], [-2.068, 5.358, 21.071], [-5.97, 13.272, 21.17], [-5.037, 8.396, 21.108]]}}], "notes_on_the_results": {"notes": ["the chemical potentials given are in the middle of the range that the two crystals allow; the search could add or remove atoms at those, as if from a reservoir, and the interface energy includes what that gained; had the two crystals been their only source, with pure elements left over, the same cells would give about 2.1 J/m², or less if those elements reacted in turn", "at electron barriers under 0.13 eV the Fermi level is inside r²SCAN's own conduction band, whose electrons may hold the barrier up"]}, "run_times": ["structure search with the learned potential PET-MAD, 5 runs (106 to 164 atoms): 337 to 596 s each on 16 vCPUs (AMD EPYC, Intel Xeon).", "r²SCAN relaxation in our DFT code, 3 runs (106 to 164 atoms): 73 to 330 s each on 16 vCPUs (AMD EPYC).", "r²SCAN single point in our DFT code (164 atoms): 923 s on 16 vCPUs (AMD EPYC).", "r²SCAN single point in our DFT code, 2 runs (106 to 156 atoms): 97 to 211 s each on 16 vCPUs (AMD EPYC)."]}